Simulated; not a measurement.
{"formula": "TlBiVBr6", "space_group": "P-31c", "property": "magnetic ground state among collinear orders", "method": {"name": "r²SCAN+U+rVV10 (U = 1 eV on V)", "program": "dft", "known_error": "On oxides and halides with a U in our tests, it told rightly whether a magnet has a net moment or is an antiferromagnet in 158 of 184, missed measured ordered moments by 0.3 μB on average, and gave an order to 10 of 11 that really have none. Its competing phases and elements may have used any of our builds. Put on one zero, their energies agreed within 0.13 meV per atom in nine of ten, but about one magnetic run in fifty ended in another state."}, "notes": ["The moments are spins alone, and a site's is that within a sphere whose radius is about 0.4 of its atom's shortest bond.", "The values with spin–orbit coupling rest on a further run, with no atom moved and the spins started along c. All the others leave it out.", "In our tests on five chlorides and bromides, the gap in r²SCAN with a U was up to 1.5 eV too narrow.", "With spin–orbit coupling a gap in r²SCAN+U+rVV10 is usually too narrow, so it needn't be nearer the real one than the gap without.", "The nearest spins form triangles, whose three spins can't all be opposed. So a non-collinear order, which this search leaves out, may be lower."], "caution": "Some of these results are doubtful; see the notes after them.", "structure": {"cell": {"a": 7.139, "c": 13.904}, "sites": [["Tl", "2b", 0, 0, 0], ["Bi", "2c", "1/3", "2/3", 0.25], ["V", "2d", "2/3", "1/3", 0.25], ["Br", "12i", 0.0224, 0.3808, 0.6359]], "relaxed_in": "r²SCAN+U+rVV10 (U = 1 eV on V)", "starting_structure": "a calculated one from the Alexandria database"}, "values": {"magnetic_order": "antiferromagnetic", "kind_of_order_is_decided_in_this_method": false, "net_moment_μB_per_formula_unit": 0.0, "site_moments_μB": {"V": [2.59, -2.59]}, "with_spin_orbit": {"sizes_of_spin_moments_μB": {"V": 2.58}}, "without_it_on_the_same_k_points": {"sizes_of_spin_moments_μB": {"V": 2.59}}, "list_of_orders": [{"order": "the ground state's order (spins opposed in 2/3 of the V–V pairs at 7.14 Å and 2/3 at 8.08 Å)", "energy_meV_per_magnetic_atom": -0.4}, {"order": "spins opposed in 2/3 of the V–V pairs at 7.14 Å and half at 8.08 Å", "energy_meV_per_magnetic_atom": -0.4}, {"order": "spins opposed in 2/3 of the V–V pairs at 7.14 Å and 1/3 at 8.08 Å", "energy_meV_per_magnetic_atom": -0.4}, {"order": "spins opposed in none of the V–V pairs at 7.14 Å and all at 8.08 Å", "energy_meV_per_magnetic_atom": -0.1}, {"order": "parallel spins", "energy_meV_per_magnetic_atom": 0}]}, "ground_state": {"method": "r²SCAN+U+rVV10", "program": "dft", "energy_above_hull_meV_per_atom": 42}, "notes_on_the_results": {"notes": ["By their coarse meshes of k-points, the list's energies can be several meV off.", "The magnetic order is undecided, since the lowest states are too close to rank with confidence. One of them has a net moment of 3.0 μB per formula unit, and the values are for another. Spins are opposed in 2/3 of the V–V pairs at 7.14 Å and in 2/3 at 8.08 Å. The spins form alternating (110) layers, 3.6 Å apart. With its spins parallel, the net moment is 3.00 μB per formula unit, which counts the spin outside the spheres too. The spins lie 7.1 Å or more apart and hardly couple, so they would be paramagnetic at all but the lowest temperatures.", "This is the lowest state found from seven collinear starts. The list's distances and energies, per V, are from rougher runs with fewer k-points, on the structure relaxed from parallel spins. With the full k-points, and relaxed only where that promised a gain, this state lies 0.4 meV per V below parallel spins. Relaxing this order promised next to no gain, so its structure is the one to which the parallel start relaxed. The gap depends on the order: in r²SCAN+U+rVV10 and on the same k-points, another state, with a net moment of 3.0 μB per formula unit, has a gap that is 0.06 eV narrower. In the rougher runs, an opposed order at −0.4 meV per V has a gap in r²SCAN+U+rVV10 that is 0.12 eV wider than parallel spins'. The list leaves out further states, from 0.0 up.", "The ground state's band edges weren't searched for again with spin–orbit coupling, so its gap with that may be too wide."]}}